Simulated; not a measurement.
{"formula": "Ca3PtBi2", "space_group": "Pnma", "property": "orbital make-up of the electronic states", "method": {"name": "r²SCAN+rVV10, with Löwdin's projections of the states", "program": "our DFT code", "known_error": "In our tests on 61 crystals, our DFT code and VASP agreed within 0.05 eV on a centre and 1 point on a share nine times in ten, but another choice of orbitals often changes a share by 10 to 60% of itself, and typically moves a centre by 0.1 eV, or by 0.3 for an early metal's d and 0.7 for a metal's p."}, "notes": ["Our DFT code projects the states on free atoms' orbitals, made orthogonal by Löwdin's method, and our own script averages over energy, so counts and shares are approximate.", "A shell's centre is the mean energy of the middle 80% of its filled states, over all its element's atoms, and its marks are the means around their 10% and 90% points. Its count includes its share of the bonds, so a formally empty shell has one too.", "Energies are from the Fermi level, and states are counted down to −12 eV, or −17 for Bi 6s and Bi 6p. A shell may have gaps between its marks, so its centre is a mean and needn't be a level. Weight in a distant band can pull a mark far out, and the centre too.", "Densities of states are of both spins, and are converged to about 5%, except beside narrow peaks and in dips. Those at the Fermi level are averaged over about 0.1 eV, so beside a steep edge they take in its tail.", "The rest of the states lies in shells that aren't named, such as most elements' outer s, or in no orbital, as between the atoms. Most metals' empty p shells aren't projected on, so their neighbours' counts and shares take in part of that weight.", "The empty d shell of Ca is projected on for the shares, and not for the counts.", "The d shell of Ca is wide enough to take in part of the neighbours' states, so its weight at the Fermi level can be too high.", "These states are calculated without spin–orbit coupling, which would split Bi 6p and Pt 5d."], "caution": "The crystal's structure or ground state is in some doubt; see the notes after the results.", "values": {"filled_shells": {"Pt 5d": {"electrons_per_atom": 9.4, "centre_eV": -3.13, "lower_mark_eV": -4.0, "upper_mark_eV": -1.6}, "Bi 6s": {"electrons_per_atom": 1.8, "centre_eV": -11.07, "lower_mark_eV": -11.5, "upper_mark_eV": -8.8}, "Bi 6p": {"electrons_per_atom": 4.6, "centre_eV": -2.43, "lower_mark_eV": -4.4, "upper_mark_eV": -0.9}}, "states_at_the_fermi_level_per_eV_per_atom": 0.032, "mean_states_per_eV_per_atom_in_ranges_from_the_fermi_level": {"−1.5 to 0 eV": 0.46, "−0.3 to 0 eV": 0.11, "0 to 0.3 eV": 0.037, "0 to 1.5 eV": 0.43}, "shares_at_the_fermi_level_percent": {"Bi 6p": 43, "Ca 3d": 30, "Pt 5d": 19, "the rest": 7}, "states_at_the_fermi_level_per_eV_per_atom_of_its_element": {"Ca 3d": 0.019, "Pt 5d": 0.036, "Bi 6s": 0.0, "Bi 6p": 0.042}}, "structure": {"cell": {"a": 12.503, "b": 4.626, "c": 11.874}, "sites": [["Ca", "4c", 0.0546, 0.25, 0.1235], ["Ca", "4c", 0.238, 0.25, 0.7977], ["Ca", "4c", 0.3834, 0.25, 0.0457], ["Pt", "4c", 0.1214, 0.25, 0.3666], ["Bi", "4c", -0.0003, 0.25, 0.6971], ["Bi", "4c", 0.3066, 0.25, 0.5008]], "relaxed_in": "r²SCAN+rVV10", "starting_structure": "a calculated one from the Alexandria database"}, "ground_state": {"method": "r²SCAN+rVV10", "program": "our DFT code", "energy_above_hull_meV_per_atom": 25, "magnetic_order": "none"}, "notes_on_the_results": {"notes": ["Within 1.5 eV of the Fermi level the density of states, per eV and atom and averaged over about 0.1 eV, is highest (0.88) at −0.95 eV. It stays above half of that from −2.43 to −0.73 eV, which reaches beyond those 1.5 eV. Within 1.5 eV of the Fermi level it is lowest (0.021) at +0.05 eV.", "The remaining notes are on the crystal's structure and ground state.", "The ground state's bands, in r²SCAN+rVV10, touch or overlap only slightly, and that functional can close a real gap."]}, "run_times": {"this_property": ["Our DFT code, r²SCAN+rVV10 single point with density of states, 2 runs (24 atoms, 72 k-points, 504-point k-mesh for the density of states): 1.9 to 3.8 min each on 16 vCPUs.", "Of these, the runs added for the analysis of the shells (methods run: r²SCAN+rVV10) used 61 vCPU-minutes.", "Of these, the runs added for the analysis of the Fermi level (methods run: r²SCAN+rVV10) used 30 vCPU-minutes.", "A calculation may also rest on runs that weren't added for it."]}}